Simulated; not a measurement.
{"formula": "Y6SnAs2Te3", "space_group": "C2/m", "property": "relaxed structure and formation energy", "method": {"name": "r²SCAN+rVV10", "program": "dft"}, "notes": ["A learned potential took the relaxation's first steps, and DFT finished it. No distortion of lower symmetry was looked for, except any that an order of spins or orbitals brings, so the crystal may be unstable against one.", "The values with spin–orbit coupling rest on a further run, with no atom moved. All the others leave it out.", "The hull is built from a list of measured and predicted phases of these elements, in the same method. Most of those were relaxed by a learned potential and then loosely by DFT, which in a few left the potential's cell as it was.", "In our tests the cohesive energies of 22 transition metals missed by 0.4 eV per atom on average, and a compound carries its elements' errors in proportion.", "The states at the Fermi level are averaged over about 0.1 eV.", "A label such as Y1 counts that element's sites, in the structure's order.", "Our list of phases has no other structure of this formula, so none was compared."], "structure": {"cell": {"a": 18.711, "b": 4.25, "c": 8.617, "beta": 104.13}, "sites": [["Y", "4i", 0.1649, 0, 0.1052], ["Y", "4i", 0.1741, 0, 0.5675], ["Y", "4i", 0.4919, 0, 0.7539], ["Sn", "2a", 0, 0, 0], ["As", "4i", 0.3319, 0, 0.6635], ["Te", "2c", 0, 0, 0.5], ["Te", "4i", 0.3343, 0, 0.1675]], "relaxed_in": "r²SCAN+rVV10", "before_relaxation": {"source": "a calculated one from the Alexandria database", "space_group": "C2/m", "cell": {"a": 18.824, "b": 4.27, "c": 8.674, "beta": 104.19}, "sites": [["Y", "4i", 0.1654, 0, 0.1067], ["Y", "4i", 0.1746, 0, 0.5674], ["Y", "4i", 0.4916, 0, 0.7531], ["Sn", "2a", 0, 0, 0], ["As", "4i", 0.332, 0, 0.6633], ["Te", "2c", 0, 0, 0.5], ["Te", "4i", 0.3347, 0, 0.1674]]}}, "values": {"formation_energy_eV_per_atom": -1.608, "energy_above_hull_meV_per_atom": 16, "cohesive_energy_eV_per_atom": 5.21, "band_gap_eV": 0.0, "states_at_fermi_level_per_eV_per_atom": 0.34, "unenhanced_sommerfeld_coefficient_mJ_per_K2_per_mol_of_atoms": 0.8, "density_g_per_cm3": 5.92, "volume_Å3_per_atom": 27.69, "magnetic_order": "none", "formation_energy_with_spin_orbit_eV_per_atom": -1.605, "band_gap_with_spin_orbit_eV": 0.0, "states_at_fermi_level_with_spin_orbit_per_eV_per_atom": 0.34, "dimensions_of_bonding": 3, "is_polar": false, "nearest_neighbours_Å": {"Y–As": 2.86, "Y–Sn": 2.98, "Y–Te": 3.08}, "neighbours": {"Y1": "2 As at 2.90 Å, 1 Sn at 3.00 Å and 3 Te (1 at 3.08 and 2 at 3.17 Å)", "Y2": "3 As (1 at 2.86 and 2 at 2.90 Å) and 3 Te (2 at 3.15 and 1 at 3.17 Å) [YAs₃Te₃ octahedron, angles 84 to 94°]", "Y3": "1 As at 2.90 Å, 2 Sn at 2.98 Å and 3 Te (2 at 3.08 and 1 at 3.15 Å) [YAsTe₃, with angles of 86, 87, 92 and 177°]", "Sn": "6 Y (4 at 2.98 and 2 at 3.00 Å) [octahedron, angles 85 to 95°]", "As": "6 Y (1 at 2.86 and 5 at 2.90 Å)", "Te1": "6 Y (4 at 3.08 and 2 at 3.17 Å)", "Te2": "6 Y (1 at 3.08, 3 at 3.15 and 2 at 3.17 Å)"}, "shortest_distances_of_other_pairs_Å": {"Y–Y": 3.94}, "lowest_mixture_of_other_formulas": [{"formula": "Y2AsTe", "space_group": "P6_3/mmc", "share_of_atoms": 0.667, "formation_energy_eV_per_atom": -1.787, "structure_is_by_analogy": true}, {"formula": "Y2SnTe", "space_group": "I4_1/amd", "share_of_atoms": 0.333, "formation_energy_eV_per_atom": -1.3, "structure_is_from": "Alexandria"}], "energy_above_that_mixture_meV_per_atom": 16}, "notes_on_the_results": {"notes": ["Through its 2 As and 3 Te, Y1 shares edges with 8 Y, and corners with 9 Y (Y–As/Te–Y 88 to 179°). Through its 3 As and 3 Te, Y2 shares edges with 12 Y, and corners with 6 Y (Y–As/Te–Y 177 to 180°). Through its 1 As and 3 Te, Y3 shares edges with 5 Y, and corners with 10 Y (Y–As/Te–Y 87 to 180°). That count leaves out Sn.", "The formation energy is relative to hcp Y (ferromagnetic in r²SCAN+rVV10, unlike the real metal; the moments lower that metal by about 40 meV per Y atom), grey Sn, grey As and trigonal Te.", "No lower state came from starting with parallel spins."], "on_the_method": {"known_error": "On compounds with a large volume per atom in our tests, it missed measured formation enthalpies by 0.06 eV per atom and volumes by 1.7% on average. Its competing phases and elements may have used any of our builds. Put on one zero, their energies agreed within 0.13 meV per atom in nine of ten, but about one magnetic run in fifty ended in another state."}}, "run_times": {"relaxation_and_ground_state": ["The learned potential PET-MAD, first guess at the structure, which DFT may not use (12 atoms): 15 s on 4 vCPUs (AMD EPYC).", "r²SCAN+rVV10 single point (12 atoms, 36 k-points, spin-polarised): 17 s on 4 vCPUs (AMD EPYC).", "r²SCAN+rVV10 single point, 4 runs (12 atoms): from 7 s (108 k-points, light settings) to 15 s (288 k-points) on 16 vCPUs (AMD EPYC), summing to 46 s.", "r²SCAN+rVV10 relaxation (12 atoms, 135 k-points, 5 steps): 15 s on 16 vCPUs (AMD EPYC).", "r²SCAN+rVV10 single point with band energies (12 atoms, 135 k-points, bands at 204 k-points): 20 s on 16 vCPUs (AMD EPYC).", "r²SCAN+rVV10 single point with density of states (12 atoms, 80 k-points, 640-point k-mesh for the density of states): 16 s on 16 vCPUs (AMD EPYC).", "r²SCAN+rVV10+SOC single point with density of states (12 atoms, 80 k-points, 640-point k-mesh for the density of states): 62 s on 16 vCPUs (AMD EPYC).", "Together these used 45 vCPU-minutes."]}}